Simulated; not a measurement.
{"material": "amorphous Ba₂La₂O₅ on GaN", "family": "amorphous insulators on GaN and silicon carbide", "design": {"channel": "GaN", "host": "Ba", "guest": "La", "share": 0.5, "nitrogen": 0}, "what": "one periodic stack of amorphous Ba₂La₂O₅ and GaN(0001), with two interfaces", "formula": "Ba20Ga120La20H18N120O59", "method": "Quenched from the melt with the learned potential PET-MAD, and partly relaxed in r²SCAN with the channel's inner planes held. The barriers use this stack's line-up, HSE06 edges for the channel, and dielectric-dependent PBE0 edges for the vibrating glass. The channel is two mirrored halves, whose backs are capped with hydrogen and face each other across a gap.", "check_against_measurements": {"summary": "Barriers for holes were compared with 18 photoemission values from three groups, mostly of simple oxides on GaN. A change of insulator within one group's values was 0.63 eV off, against 1.03 eV for predicting no change, but among the metal oxides alone it was hardly better than predicting no change. Barriers for electrons failed the same check (1.6 eV off, no better than no change), and oxynitrides, the interface's own dipole and the other properties are unchecked.", "properties": {"barrier for holes": {"bar": "missed, with an error in a change of 0.63 eV, where 0.5 was allowed and predicting no change gives 1.03", "least_change_taken_as_resolved": "0.65 eV"}}, "failed": {"barrier for electrons": "an error in a change of 1.63 eV, against a bar of 0.50 and 1.60 for predicting no change"}}, "known_limit": "Against 12 measured cases on GaN and SiC, ten of this method's conduction edges were within about 0.8 eV, as often high as low. MgO's was about 3 eV too low, and that of an oxide of Al and Ti 1.5 eV too high. So a change in the barrier for electrons between insulators was no better than predicting none.", "caveats": ["By our own rule, a cell is partly crystallised if its cations' strongest Bragg peak is over half a perfect crystal's. Glassy ones have 0.15 to 0.4 of it, and some lie between.", "The hybrid's gaps of these glasses can miss those of real films by about 2 eV either way. Silica's is 9.9 eV against a measured 8.9 (Afanas'ev and Stesmans, 2000), and MgO's barriers on GaN are 2.3 eV for holes and 0.1 for electrons, against a measured 1.2 and 2.8 (Supardan and colleagues, 2019)."], "against_photoemission": "This very pair wasn't compared. In the check's La₂O₃ on GaN, the barrier for holes is 0.97 eV below one group's measured value. This design may miss by another amount.", "quench_ps": 13.8, "partly_crystallised": false, "strongest_bragg_peak_of_the_cations": 0.484, "barriers_ev": {"electrons": 1.415, "holes": -0.325}, "r2scan_gap_at_one_k_point_ev": 1.551, "largest_force_left_ev_angstrom": 0.646, "structure_from_learned_potential": {"lattice_angstrom": [[9.567, 5.524, 0.0], [-9.567, 5.524, 0.0], [0.0, 0.0, 50.348]], "sites_fractional": [["Ga", 0.9911, 0.5103, 0.557], ["Ga", 0.1626, 0.8296, 0.5506], ["Ga", 0.0049, 0.0053, 0.559], ["Ga", 0.1676, 0.335, 0.5597], ["Ga", 0.3371, 0.6704, 0.5593], ["Ga", 0.3345, 0.164, 0.5598], ["Ga", 0.5013, 0.5015, 0.562], ["Ga", 0.6813, 0.84, 0.5598], ["Ga", 0.5001, 0.9945, 0.5495], ["Ga", 0.6593, 0.3292, 0.5489], ["Ga", 0.8459, 0.6597, 0.557], ["Ga", 0.8388, 0.1823, 0.5572], ["N", 0.1682, 0.6659, 0.5442], ["N", 0.3328, 0.9966, 0.5441], ["N", 0.1721, 0.1694, 0.5454], ["N", 0.3369, 0.5034, 0.5465], ["N", 0.5078, 0.8317, 0.5447], ["N", 0.4949, 0.3337, 0.5451], ["N", 0.6755, 0.6662, 0.5474], ["N", 0.8398, 0.0117, 0.5454], ["N", 0.6632, 0.1641, 0.5431], ["N", 0.8245, 0.491, 0.5411], ["N", 0.9995, 0.8352, 0.5437], ["N", 0.0067, 0.3479, 0.545], ["Ga", 0.1675, 0.6645, 0.505], ["Ga", 0.3327, 0.0014, 0.5042], ["Ga", 0.1667, 0.1673, 0.5066], ["Ga", 0.3334, 0.4994, 0.5072], ["Ga", 0.501, 0.8299, 0.5052], ["Ga", 0.4965, 0.3343, 0.5054], ["Ga", 0.6669, 0.6657, 0.5072], ["Ga", 0.8342, 0.0012, 0.5065], ["Ga", 0.6686, 0.1666, 0.5035], ["Ga", 0.8342, 0.5007, 0.5032], ["Ga", 0.998, 0.8343, 0.5047], ["Ga", 0.0023, 0.3356, 0.5062], ["N", 0.0, 0.5, 0.493], ["N", 0.1667, 0.8333, 0.493], ["N", 0.0, 0.0, 0.493], ["N", 0.1667, 0.3333, 0.493], ["N", 0.3333, 0.6667, 0.493], ["N", 0.3333, 0.1667, 0.493], ["N", 0.5, 0.5, 0.493], ["N", 0.6667, 0.8333, 0.493], ["N", 0.5, 0.0, 0.493], ["N", 0.6667, 0.3333, 0.493], ["N", 0.8333, 0.6667, 0.493], ["N", 0.8333, 0.1667, 0.493], ["Ga", 0.0, 0.5, 0.4541], ["Ga", 0.1667, 0.8333, 0.4541], ["Ga", 0.0, 0.0, 0.4541], ["Ga", 0.1667, 0.3333, 0.4541], ["Ga", 0.3333, 0.6667, 0.4541], ["Ga", 0.3333, 0.1667, 0.4541], ["Ga", 0.5, 0.5, 0.4541], ["Ga", 0.6667, 0.8333, 0.4541], ["Ga", 0.5, 0.0, 0.4541], ["Ga", 0.6667, 0.3333, 0.4541], ["Ga", 0.8333, 0.6667, 0.4541], ["Ga", 0.8333, 0.1667, 0.4541], ["N", 0.1667, 0.6667, 0.4414], ["N", 0.3333, 1.0, 0.4414], ["N", 0.1667, 0.1667, 0.4414], ["N", 0.3333, 0.5, 0.4414], ["N", 0.5, 0.8333, 0.4414], ["N", 0.5, 0.3333, 0.4414], ["N", 0.6667, 0.6667, 0.4414], ["N", 0.8333, 1.0, 0.4414], ["N", 0.6667, 0.1667, 0.4414], ["N", 0.8333, 0.5, 0.4414], ["N", 0.0, 0.8333, 0.4414], ["N", 1.0, 0.3333, 0.4414], ["Ga", 0.1667, 0.6667, 0.4025], ["Ga", 0.3333, 1.0, 0.4025], ["Ga", 0.1667, 0.1667, 0.4025], ["Ga", 0.3333, 0.5, 0.4025], ["Ga", 0.5, 0.8333, 0.4025], ["Ga", 0.5, 0.3333, 0.4025], ["Ga", 0.6667, 0.6667, 0.4025], ["Ga", 0.8333, 1.0, 0.4025], ["Ga", 0.6667, 0.1667, 0.4025], ["Ga", 0.8333, 0.5, 0.4025], ["Ga", 0.0, 0.8333, 0.4025], ["Ga", 1.0, 0.3333, 0.4025], ["N", 0.0, 0.5, 0.3898], ["N", 0.1667, 0.8333, 0.3898], ["N", 0.0, 0.0, 0.3898], ["N", 0.1667, 0.3333, 0.3898], ["N", 0.3333, 0.6667, 0.3898], ["N", 0.3333, 0.1667, 0.3898], ["N", 0.5, 0.5, 0.3898], ["N", 0.6667, 0.8333, 0.3898], ["N", 0.5, 0.0, 0.3898], ["N", 0.6667, 0.3333, 0.3898], ["N", 0.8333, 0.6667, 0.3898], ["N", 0.8333, 0.1667, 0.3898], ["Ga", 0.0, 0.5, 0.3509], ["Ga", 0.1667, 0.8333, 0.3509], ["Ga", 0.0, 0.0, 0.3509], ["Ga", 0.1667, 0.3333, 0.3509], ["Ga", 0.3333, 0.6667, 0.3509], ["Ga", 0.3333, 0.1667, 0.3509], ["Ga", 0.5, 0.5, 0.3509], ["Ga", 0.6667, 0.8333, 0.3509], ["Ga", 0.5, 0.0, 0.3509], ["Ga", 0.6667, 0.3333, 0.3509], ["Ga", 0.8333, 0.6667, 0.3509], ["Ga", 0.8333, 0.1667, 0.3509], ["N", 0.1667, 0.6667, 0.3382], ["N", 0.3333, 1.0, 0.3382], ["N", 0.1667, 0.1667, 0.3382], ["N", 0.3333, 0.5, 0.3382], ["N", 0.5, 0.8333, 0.3382], ["N", 0.5, 0.3333, 0.3382], ["N", 0.6667, 0.6667, 0.3382], ["N", 0.8333, 1.0, 0.3382], ["N", 0.6667, 0.1667, 0.3382], ["N", 0.8333, 0.5, 0.3382], ["N", 0.0, 0.8333, 0.3382], ["N", 1.0, 0.3333, 0.3382], ["H", 0.3333, 1.0, 0.318], ["H", 0.1667, 0.1667, 0.318], ["H", 0.3333, 0.5, 0.318], ["H", 0.5, 0.8333, 0.318], ["H", 0.6667, 0.6667, 0.318], ["H", 0.6667, 0.1667, 0.318], ["H", 0.8333, 0.5, 0.318], ["H", 0.0, 0.8333, 0.318], ["H", 1.0, 0.3333, 0.318], ["Ga", 0.0033, 0.4975, 0.0082], ["Ga", 0.1631, 0.8294, 0.9983], ["Ga", 0.9956, 0.992, 0.9972], ["Ga", 0.1743, 0.3297, 0.9981], ["Ga", 0.3315, 0.6659, 0.9996], ["Ga", 0.3362, 0.1636, 0.9996], ["Ga", 0.5018, 0.5, 0.0099], ["Ga", 0.6613, 0.8287, 0.9974], ["Ga", 0.4959, 0.9945, 0.9985], ["Ga", 0.6675, 0.331, 0.0096], ["Ga", 0.8257, 0.6553, 0.9983], ["Ga", 0.8334, 0.1679, 0.9959], ["N", 0.1671, 0.6662, 0.0137], ["N", 0.3305, 0.9949, 0.0124], ["N", 0.1652, 0.1601, 0.0117], ["N", 0.3331, 0.4988, 0.0135], ["N", 0.4983, 0.8305, 0.0125], ["N", 0.5011, 0.3322, 0.0151], ["N", 0.6691, 0.6674, 0.0135], ["N", 0.8303, 0.9993, 0.0102], ["N", 0.666, 0.1625, 0.0124], ["N", 0.8357, 0.497, 0.0147], ["N", 0.993, 0.8243, 0.0115], ["N", 0.0042, 0.3295, 0.0116], ["Ga", 0.1694, 0.6699, 0.0526], ["Ga", 0.333, 0.9989, 0.0511], ["Ga", 0.1656, 0.1647, 0.0507], ["Ga", 0.3301, 0.5, 0.0526], ["Ga", 0.5006, 0.8331, 0.051], ["Ga", 0.4976, 0.3308, 0.0543], ["Ga", 0.6703, 0.6707, 0.0525], ["Ga", 0.8334, 0.9996, 0.05], ["Ga", 0.6666, 0.1619, 0.0521], ["Ga", 0.8346, 0.5026, 0.0539], ["Ga", 0.0001, 0.8334, 0.0505], ["Ga", 0.0001, 0.3295, 0.0518], ["N", 0.0, 0.5, 0.0643], ["N", 0.1667, 0.8333, 0.0643], ["N", 0.0, 0.0, 0.0643], ["N", 0.1667, 0.3333, 0.0643], ["N", 0.3333, 0.6667, 0.0643], ["N", 0.3333, 0.1667, 0.0643], ["N", 0.5, 0.5, 0.0643], ["N", 0.6667, 0.8333, 0.0643], ["N", 0.5, 0.0, 0.0643], ["N", 0.6667, 0.3333, 0.0643], ["N", 0.8333, 0.6667, 0.0643], ["N", 0.8333, 0.1667, 0.0643], ["Ga", 0.0, 0.5, 0.1032], ["Ga", 0.1667, 0.8333, 0.1032], ["Ga", 0.0, 0.0, 0.1032], ["Ga", 0.1667, 0.3333, 0.1032], ["Ga", 0.3333, 0.6667, 0.1032], ["Ga", 0.3333, 0.1667, 0.1032], ["Ga", 0.5, 0.5, 0.1032], ["Ga", 0.6667, 0.8333, 0.1032], ["Ga", 0.5, 0.0, 0.1032], ["Ga", 0.6667, 0.3333, 0.1032], ["Ga", 0.8333, 0.6667, 0.1032], ["Ga", 0.8333, 0.1667, 0.1032], ["N", 0.1667, 0.6667, 0.1159], ["N", 0.3333, 1.0, 0.1159], ["N", 0.1667, 0.1667, 0.1159], ["N", 0.3333, 0.5, 0.1159], ["N", 0.5, 0.8333, 0.1159], ["N", 0.5, 0.3333, 0.1159], ["N", 0.6667, 0.6667, 0.1159], ["N", 0.8333, 1.0, 0.1159], ["N", 0.6667, 0.1667, 0.1159], ["N", 0.8333, 0.5, 0.1159], ["N", 0.0, 0.8333, 0.1159], ["N", 1.0, 0.3333, 0.1159], ["Ga", 0.1667, 0.6667, 0.1548], ["Ga", 0.3333, 1.0, 0.1548], ["Ga", 0.1667, 0.1667, 0.1548], ["Ga", 0.3333, 0.5, 0.1548], ["Ga", 0.5, 0.8333, 0.1548], ["Ga", 0.5, 0.3333, 0.1548], ["Ga", 0.6667, 0.6667, 0.1548], ["Ga", 0.8333, 1.0, 0.1548], ["Ga", 0.6667, 0.1667, 0.1548], ["Ga", 0.8333, 0.5, 0.1548], ["Ga", 0.0, 0.8333, 0.1548], ["Ga", 1.0, 0.3333, 0.1548], ["N", 0.0, 0.5, 0.1675], ["N", 0.1667, 0.8333, 0.1675], ["N", 0.0, 0.0, 0.1675], ["N", 0.1667, 0.3333, 0.1675], ["N", 0.3333, 0.6667, 0.1675], ["N", 0.3333, 0.1667, 0.1675], ["N", 0.5, 0.5, 0.1675], ["N", 0.6667, 0.8333, 0.1675], ["N", 0.5, 0.0, 0.1675], ["N", 0.6667, 0.3333, 0.1675], ["N", 0.8333, 0.6667, 0.1675], ["N", 0.8333, 0.1667, 0.1675], ["Ga", 0.0, 0.5, 0.2063], ["Ga", 0.1667, 0.8333, 0.2063], ["Ga", 0.0, 0.0, 0.2063], ["Ga", 0.1667, 0.3333, 0.2063], ["Ga", 0.3333, 0.6667, 0.2063], ["Ga", 0.3333, 0.1667, 0.2063], ["Ga", 0.5, 0.5, 0.2063], ["Ga", 0.6667, 0.8333, 0.2063], ["Ga", 0.5, 0.0, 0.2063], ["Ga", 0.6667, 0.3333, 0.2063], ["Ga", 0.8333, 0.6667, 0.2063], ["Ga", 0.8333, 0.1667, 0.2063], ["N", 0.1667, 0.6667, 0.2191], ["N", 0.3333, 1.0, 0.2191], ["N", 0.1667, 0.1667, 0.2191], ["N", 0.3333, 0.5, 0.2191], ["N", 0.5, 0.8333, 0.2191], ["N", 0.5, 0.3333, 0.2191], ["N", 0.6667, 0.6667, 0.2191], ["N", 0.8333, 1.0, 0.2191], ["N", 0.6667, 0.1667, 0.2191], ["N", 0.8333, 0.5, 0.2191], ["N", 0.0, 0.8333, 0.2191], ["N", 1.0, 0.3333, 0.2191], ["H", 0.3333, 1.0, 0.2393], ["H", 0.1667, 0.1667, 0.2393], ["H", 0.3333, 0.5, 0.2393], ["H", 0.5, 0.8333, 0.2393], ["H", 0.6667, 0.6667, 0.2393], ["H", 0.6667, 0.1667, 0.2393], ["H", 0.8333, 0.5, 0.2393], ["H", 0.0, 0.8333, 0.2393], ["H", 1.0, 0.3333, 0.2393], ["O", 0.6173, 0.2607, 0.894], ["O", 0.2155, 0.3486, 0.9629], ["La", 0.073, 0.6044, 0.8675], ["O", 0.8959, 0.0682, 0.7013], ["O", 0.2906, 0.185, 0.8585], ["O", 0.2947, 0.3663, 0.7993], ["O", 0.7823, 0.5836, 0.9648], ["O", 0.1916, 0.97, 0.8093], ["La", 0.4901, 0.9125, 0.742], ["Ba", 0.4987, 0.5592, 0.6879], ["O", 0.0076, 0.9892, 0.5944], ["O", 0.6457, 0.0406, 0.6334], ["La", 0.4481, 0.5572, 0.9449], ["La", 0.3013, 0.3853, 0.8781], ["La", 0.3147, 0.8373, 0.8193], ["La", 0.951, 0.7415, 0.9355], ["Ba", 0.2153, 0.7036, 0.6862], ["O", 0.9915, 0.9746, 0.9608], ["O", 0.2699, 0.9884, 0.9144], ["O", 0.6194, 0.9689, 0.902], ["O", 0.8222, 0.8021, 0.9082], ["O", 0.9656, 0.5738, 0.9091], ["La", 0.3461, 0.8378, 0.9349], ["O", 0.2858, 0.4344, 0.6522], ["O", 0.9176, 0.6915, 0.8467], ["La", 0.8724, 0.5475, 0.8109], ["La", 0.2929, 0.2588, 0.625], ["O", 0.3779, 0.6323, 0.9107], ["Ba", 0.6995, 0.278, 0.6299], ["O", 0.8639, 0.408, 0.8461], ["O", 0.8906, 0.3251, 0.7771], ["O", 0.5043, 0.9978, 0.9626], ["O", 0.3046, 0.9277, 0.7137], ["O", 0.4495, 0.1937, 0.6536], ["Ba", 0.2736, 0.3015, 0.7461], ["O", 0.4831, 0.0837, 0.8315], ["O", 0.1152, 0.4214, 0.8719], ["O", 0.6271, 0.4372, 0.802], ["La", 0.4372, 0.1722, 0.6987], ["Ba", 0.0139, 0.9611, 0.8531], ["La", 0.1638, 0.9297, 0.7644], ["La", 0.7988, 0.9746, 0.932], ["O", 0.3094, 0.8126, 0.7724], ["La", 0.3859, 0.2129, 0.8118], ["O", 0.4018, 0.7592, 0.6555], ["O", 0.5168, 0.8167, 0.8277], ["Ba", 0.8351, 0.2155, 0.878], ["O", 0.3118, 0.812, 0.8681], ["O", 0.3884, 0.2024, 0.9655], ["O", 0.9507, 0.6184, 0.5842], ["Ba", 0.5124, 0.5951, 0.8095], ["O", 0.8339, 0.2403, 0.5908], ["O", 0.3901, 0.3665, 0.9172], ["O", 0.3829, 0.1561, 0.7658], ["O", 0.7045, 0.9654, 0.7651], ["Ba", 0.1277, 0.5034, 0.6209], ["O", 0.4908, 0.4896, 0.5981], ["La", 0.2054, 0.1467, 0.9358], ["O", 0.0657, 0.1051, 0.6476], ["La", 0.5204, 0.6974, 0.623], ["Ba", 0.6189, 0.2514, 0.9431], ["O", 0.5315, 0.3954, 0.7194], ["O", 0.9377, 0.2995, 0.6482], ["O", 0.2402, 0.1939, 0.6993], ["O", 0.6951, 0.7441, 0.6552], ["Ba", 0.3638, 0.9385, 0.6265], ["Ba", 0.711, 0.519, 0.8779], ["O", 0.1228, 0.604, 0.8166], ["La", 0.4194, 0.0812, 0.8771], ["O", 0.5042, 0.5615, 0.8591], ["Ba", 0.0655, 0.3387, 0.8191], ["Ba", 0.6571, 0.9488, 0.6782], ["La", 0.8761, 0.1685, 0.7407], ["Ba", 0.7838, 0.8064, 0.7476], ["O", 0.3401, 0.7081, 0.5944], ["O", 0.8373, 0.2023, 0.9605], ["O", 0.114, 0.7935, 0.6533], ["La", 0.5107, 0.7787, 0.8741], ["O", 0.1467, 0.314, 0.5958], ["O", 0.1554, 0.8026, 0.9626], ["O", 0.3665, 0.143, 0.5941], ["O", 0.6999, 0.8532, 0.5955], ["La", 0.081, 0.2762, 0.6799], ["Ba", 0.6532, 0.3416, 0.7554], ["Ba", 0.6979, 0.0702, 0.8112], ["O", 0.8916, 0.0962, 0.8405], ["O", 0.0204, 0.0174, 0.7502], ["Ba", 0.0568, 0.4018, 0.9343], ["O", 0.9525, 0.685, 0.766], ["O", 0.3124, 0.647, 0.9638], ["La", 0.8856, 0.0965, 0.6177], ["O", 0.6479, 0.138, 0.7236], ["O", 0.5258, 0.7533, 0.7199], ["Ba", 0.1013, 0.5609, 0.7606], ["O", 0.0177, 0.1676, 0.9137], ["Ba", 0.9177, 0.7794, 0.6243], ["O", 0.6396, 0.7891, 0.9621], ["O", 0.0878, 0.377, 0.724], ["Ba", 0.0544, 0.9546, 0.6884]]}, "structure_after_r2scan": {"lattice_angstrom": [[9.567, 5.524, 0.0], [-9.567, 5.524, 0.0], [0.0, 0.0, 50.348]], "sites_fractional": [["Ga", 0.9883, 0.495, 0.5572], ["Ga", 0.1414, 0.8081, 0.5573], ["Ga", 0.0065, 0.0084, 0.5586], ["Ga", 0.1678, 0.3352, 0.5593], ["Ga", 0.3362, 0.67, 0.5584], ["Ga", 0.3355, 0.1621, 0.5598], ["Ga", 0.5016, 0.4989, 0.5614], ["Ga", 0.6801, 0.8412, 0.5594], ["Ga", 0.4913, 0.9878, 0.5508], ["Ga", 0.6706, 0.3267, 0.5546], ["Ga", 0.8476, 0.6688, 0.5558], ["Ga", 0.8336, 0.1854, 0.5552], ["N", 0.1638, 0.6576, 0.5442], ["N", 0.3209, 0.9848, 0.546], ["N", 0.1755, 0.1723, 0.5452], ["N", 0.3377, 0.5023, 0.5461], ["N", 0.5077, 0.8307, 0.544], ["N", 0.5041, 0.3325, 0.546], ["N", 0.6737, 0.6667, 0.5469], ["N", 0.8392, 0.0146, 0.5455], ["N", 0.6553, 0.157, 0.5425], ["N", 0.8281, 0.4952, 0.5429], ["N", 0.9993, 0.8412, 0.5428], ["N", 0.0067, 0.3399, 0.5432], ["Ga", 0.1669, 0.6653, 0.5059], ["Ga", 0.3293, 0.9983, 0.5059], ["Ga", 0.1677, 0.168, 0.5068], ["Ga", 0.3335, 0.4995, 0.5072], ["Ga", 0.5013, 0.8308, 0.5053], ["Ga", 0.4995, 0.3341, 0.5067], ["Ga", 0.6668, 0.6659, 0.5072], ["Ga", 0.8345, 0.0017, 0.5067], ["Ga", 0.6663, 0.1661, 0.5039], ["Ga", 0.8334, 0.5001, 0.5045], ["Ga", 0.0002, 0.8354, 0.505], ["Ga", 0.0029, 0.3352, 0.5054], ["N", 0.0, 0.5, 0.493], ["N", 0.1667, 0.8333, 0.493], ["N", 0.0, 0.0, 0.493], ["N", 0.1667, 0.3333, 0.493], ["N", 0.3333, 0.6667, 0.493], ["N", 0.3333, 0.1667, 0.493], ["N", 0.5, 0.5, 0.493], ["N", 0.6667, 0.8333, 0.493], ["N", 0.5, 0.0, 0.493], ["N", 0.6667, 0.3333, 0.493], ["N", 0.8333, 0.6667, 0.493], ["N", 0.8333, 0.1667, 0.493], ["Ga", 0.0, 0.5, 0.4541], ["Ga", 0.1667, 0.8333, 0.4541], ["Ga", 0.0, 0.0, 0.4541], ["Ga", 0.1667, 0.3333, 0.4541], ["Ga", 0.3333, 0.6667, 0.4541], ["Ga", 0.3333, 0.1667, 0.4541], ["Ga", 0.5, 0.5, 0.4541], ["Ga", 0.6667, 0.8333, 0.4541], ["Ga", 0.5, 0.0, 0.4541], ["Ga", 0.6667, 0.3333, 0.4541], ["Ga", 0.8333, 0.6667, 0.4541], ["Ga", 0.8333, 0.1667, 0.4541], ["N", 0.1667, 0.6667, 0.4414], ["N", 0.3333, 1.0, 0.4414], ["N", 0.1667, 0.1667, 0.4414], ["N", 0.3333, 0.5, 0.4414], ["N", 0.5, 0.8333, 0.4414], ["N", 0.5, 0.3333, 0.4414], ["N", 0.6667, 0.6667, 0.4414], ["N", 0.8333, 1.0, 0.4414], ["N", 0.6667, 0.1667, 0.4414], ["N", 0.8333, 0.5, 0.4414], ["N", 0.0, 0.8333, 0.4414], ["N", 1.0, 0.3333, 0.4414], ["Ga", 0.1667, 0.6667, 0.4025], ["Ga", 0.3333, 1.0, 0.4025], ["Ga", 0.1667, 0.1667, 0.4025], ["Ga", 0.3333, 0.5, 0.4025], ["Ga", 0.5, 0.8333, 0.4025], ["Ga", 0.5, 0.3333, 0.4025], ["Ga", 0.6667, 0.6667, 0.4025], ["Ga", 0.8333, 1.0, 0.4025], ["Ga", 0.6667, 0.1667, 0.4025], ["Ga", 0.8333, 0.5, 0.4025], ["Ga", 0.0, 0.8333, 0.4025], ["Ga", 1.0, 0.3333, 0.4025], ["N", 0.0, 0.5, 0.3898], ["N", 0.1667, 0.8333, 0.3898], ["N", 0.0, 0.0, 0.3898], ["N", 0.1667, 0.3333, 0.3898], ["N", 0.3333, 0.6667, 0.3898], ["N", 0.3333, 0.1667, 0.3898], ["N", 0.5, 0.5, 0.3898], ["N", 0.6667, 0.8333, 0.3898], ["N", 0.5, 0.0, 0.3898], ["N", 0.6667, 0.3333, 0.3898], ["N", 0.8333, 0.6667, 0.3898], ["N", 0.8333, 0.1667, 0.3898], ["Ga", 0.0, 0.5, 0.3509], ["Ga", 0.1667, 0.8333, 0.3509], ["Ga", 0.0, 0.0, 0.3509], ["Ga", 0.1667, 0.3333, 0.3509], ["Ga", 0.3333, 0.6667, 0.3509], ["Ga", 0.3333, 0.1667, 0.3509], ["Ga", 0.5, 0.5, 0.3509], ["Ga", 0.6667, 0.8333, 0.3509], ["Ga", 0.5, 0.0, 0.3509], ["Ga", 0.6667, 0.3333, 0.3509], ["Ga", 0.8333, 0.6667, 0.3509], ["Ga", 0.8333, 0.1667, 0.3509], ["N", 0.1667, 0.6667, 0.3382], ["N", 0.3333, 1.0, 0.3382], ["N", 0.1667, 0.1667, 0.3382], ["N", 0.3333, 0.5, 0.3382], ["N", 0.5, 0.8333, 0.3382], ["N", 0.5, 0.3333, 0.3382], ["N", 0.6667, 0.6667, 0.3382], ["N", 0.8333, 1.0, 0.3382], ["N", 0.6667, 0.1667, 0.3382], ["N", 0.8333, 0.5, 0.3382], ["N", 0.0, 0.8333, 0.3382], ["N", 1.0, 0.3333, 0.3382], ["H", 0.3333, 1.0, 0.318], ["H", 0.1667, 0.1667, 0.318], ["H", 0.3333, 0.5, 0.318], ["H", 0.5, 0.8333, 0.318], ["H", 0.6667, 0.6667, 0.318], ["H", 0.6667, 0.1667, 0.318], ["H", 0.8333, 0.5, 0.318], ["H", 0.0, 0.8333, 0.318], ["H", 1.0, 0.3333, 0.318], ["Ga", 0.0039, 0.4998, 0.0072], ["Ga", 0.1613, 0.8317, 0.9984], ["Ga", 0.9955, 0.9948, 0.9966], ["Ga", 0.1727, 0.331, 0.9977], ["Ga", 0.3319, 0.6676, 0.9984], ["Ga", 0.3357, 0.1657, 0.9993], ["Ga", 0.501, 0.5001, 0.0078], ["Ga", 0.663, 0.8323, 0.9981], ["Ga", 0.4925, 0.9924, 0.9974], ["Ga", 0.6672, 0.3341, 0.0066], ["Ga", 0.824, 0.6555, 0.9993], ["Ga", 0.8327, 0.1695, 0.9959], ["N", 0.1679, 0.6683, 0.0134], ["N", 0.3296, 0.9965, 0.0123], ["N", 0.165, 0.1618, 0.0117], ["N", 0.3334, 0.5004, 0.0131], ["N", 0.4976, 0.8314, 0.0125], ["N", 0.5017, 0.3341, 0.015], ["N", 0.6671, 0.6678, 0.0138], ["N", 0.8318, 0.0025, 0.0108], ["N", 0.6632, 0.1638, 0.0116], ["N", 0.836, 0.4973, 0.0148], ["N", 0.9912, 0.8264, 0.0117], ["N", 0.0032, 0.3313, 0.0118], ["Ga", 0.1694, 0.6699, 0.052], ["Ga", 0.3331, 0.9992, 0.0506], ["Ga", 0.1656, 0.1649, 0.0503], ["Ga", 0.3308, 0.5003, 0.0519], ["Ga", 0.5002, 0.8333, 0.0507], ["Ga", 0.4983, 0.3315, 0.0535], ["Ga", 0.6688, 0.6697, 0.0522], ["Ga", 0.8337, 0.0002, 0.0498], ["Ga", 0.666, 0.1629, 0.0511], ["Ga", 0.8339, 0.5015, 0.0534], ["Ga", 0.9996, 0.8337, 0.0503], ["Ga", 0.0001, 0.33, 0.0513], ["N", 0.0, 0.5, 0.0643], ["N", 0.1667, 0.8333, 0.0643], ["N", 0.0, 0.0, 0.0643], ["N", 0.1667, 0.3333, 0.0643], ["N", 0.3333, 0.6667, 0.0643], ["N", 0.3333, 0.1667, 0.0643], ["N", 0.5, 0.5, 0.0643], ["N", 0.6667, 0.8333, 0.0643], ["N", 0.5, 0.0, 0.0643], ["N", 0.6667, 0.3333, 0.0643], ["N", 0.8333, 0.6667, 0.0643], ["N", 0.8333, 0.1667, 0.0643], ["Ga", 0.0, 0.5, 0.1032], ["Ga", 0.1667, 0.8333, 0.1032], ["Ga", 0.0, 0.0, 0.1032], ["Ga", 0.1667, 0.3333, 0.1032], ["Ga", 0.3333, 0.6667, 0.1032], ["Ga", 0.3333, 0.1667, 0.1032], ["Ga", 0.5, 0.5, 0.1032], ["Ga", 0.6667, 0.8333, 0.1032], ["Ga", 0.5, 0.0, 0.1032], ["Ga", 0.6667, 0.3333, 0.1032], ["Ga", 0.8333, 0.6667, 0.1032], ["Ga", 0.8333, 0.1667, 0.1032], ["N", 0.1667, 0.6667, 0.1159], ["N", 0.3333, 1.0, 0.1159], ["N", 0.1667, 0.1667, 0.1159], ["N", 0.3333, 0.5, 0.1159], ["N", 0.5, 0.8333, 0.1159], ["N", 0.5, 0.3333, 0.1159], ["N", 0.6667, 0.6667, 0.1159], ["N", 0.8333, 1.0, 0.1159], ["N", 0.6667, 0.1667, 0.1159], ["N", 0.8333, 0.5, 0.1159], ["N", 0.0, 0.8333, 0.1159], ["N", 1.0, 0.3333, 0.1159], ["Ga", 0.1667, 0.6667, 0.1548], ["Ga", 0.3333, 1.0, 0.1548], ["Ga", 0.1667, 0.1667, 0.1548], ["Ga", 0.3333, 0.5, 0.1548], ["Ga", 0.5, 0.8333, 0.1548], ["Ga", 0.5, 0.3333, 0.1548], ["Ga", 0.6667, 0.6667, 0.1548], ["Ga", 0.8333, 1.0, 0.1548], ["Ga", 0.6667, 0.1667, 0.1548], ["Ga", 0.8333, 0.5, 0.1548], ["Ga", 0.0, 0.8333, 0.1548], ["Ga", 1.0, 0.3333, 0.1548], ["N", 0.0, 0.5, 0.1675], ["N", 0.1667, 0.8333, 0.1675], ["N", 0.0, 0.0, 0.1675], ["N", 0.1667, 0.3333, 0.1675], ["N", 0.3333, 0.6667, 0.1675], ["N", 0.3333, 0.1667, 0.1675], ["N", 0.5, 0.5, 0.1675], ["N", 0.6667, 0.8333, 0.1675], ["N", 0.5, 0.0, 0.1675], ["N", 0.6667, 0.3333, 0.1675], ["N", 0.8333, 0.6667, 0.1675], ["N", 0.8333, 0.1667, 0.1675], ["Ga", 0.0, 0.5, 0.2063], ["Ga", 0.1667, 0.8333, 0.2063], ["Ga", 0.0, 0.0, 0.2063], ["Ga", 0.1667, 0.3333, 0.2063], ["Ga", 0.3333, 0.6667, 0.2063], ["Ga", 0.3333, 0.1667, 0.2063], ["Ga", 0.5, 0.5, 0.2063], ["Ga", 0.6667, 0.8333, 0.2063], ["Ga", 0.5, 0.0, 0.2063], ["Ga", 0.6667, 0.3333, 0.2063], ["Ga", 0.8333, 0.6667, 0.2063], ["Ga", 0.8333, 0.1667, 0.2063], ["N", 0.1667, 0.6667, 0.2191], ["N", 0.3333, 1.0, 0.2191], ["N", 0.1667, 0.1667, 0.2191], ["N", 0.3333, 0.5, 0.2191], ["N", 0.5, 0.8333, 0.2191], ["N", 0.5, 0.3333, 0.2191], ["N", 0.6667, 0.6667, 0.2191], ["N", 0.8333, 1.0, 0.2191], ["N", 0.6667, 0.1667, 0.2191], ["N", 0.8333, 0.5, 0.2191], ["N", 0.0, 0.8333, 0.2191], ["N", 1.0, 0.3333, 0.2191], ["H", 0.3333, 1.0, 0.2393], ["H", 0.1667, 0.1667, 0.2393], ["H", 0.3333, 0.5, 0.2393], ["H", 0.5, 0.8333, 0.2393], ["H", 0.6667, 0.6667, 0.2393], ["H", 0.6667, 0.1667, 0.2393], ["H", 0.8333, 0.5, 0.2393], ["H", 0.0, 0.8333, 0.2393], ["H", 1.0, 0.3333, 0.2393], ["O", 0.6327, 0.2989, 0.8922], ["O", 0.2048, 0.3477, 0.9627], ["La", 0.0825, 0.6393, 0.8677], ["O", 0.9003, 0.0975, 0.7017], ["O", 0.303, 0.2205, 0.8568], ["O", 0.3019, 0.403, 0.7975], ["O", 0.7713, 0.5737, 0.9667], ["O", 0.2079, 0.012, 0.808], ["La", 0.5007, 0.9609, 0.7404], ["Ba", 0.4825, 0.5812, 0.6881], ["O", 0.0168, 0.0088, 0.594], ["O", 0.6677, 0.0723, 0.6304], ["La", 0.4661, 0.5897, 0.9413], ["La", 0.305, 0.4172, 0.8766], ["La", 0.3265, 0.8753, 0.8187], ["La", 0.9273, 0.7422, 0.9374], ["Ba", 0.2391, 0.7402, 0.6884], ["O", 0.9928, 0.9822, 0.9603], ["O", 0.3101, 0.0333, 0.9157], ["O", 0.641, 0.0064, 0.901], ["O", 0.7719, 0.7728, 0.9113], ["O", 0.0235, 0.6352, 0.9125], ["La", 0.3127, 0.8319, 0.9322], ["O", 0.2939, 0.4562, 0.6491], ["O", 0.9373, 0.736, 0.8474], ["La", 0.8878, 0.5935, 0.811], ["La", 0.3027, 0.2779, 0.625], ["O", 0.3814, 0.659, 0.9087], ["Ba", 0.7082, 0.3056, 0.6303], ["O", 0.8781, 0.4507, 0.8449], ["O", 0.8992, 0.3719, 0.775], ["O", 0.4858, 0.9818, 0.9618], ["O", 0.3072, 0.9746, 0.7142], ["O", 0.4598, 0.2215, 0.6524], ["Ba", 0.2667, 0.3278, 0.7459], ["O", 0.4974, 0.1228, 0.83], ["O", 0.1139, 0.4464, 0.8728], ["O", 0.6397, 0.4857, 0.8026], ["La", 0.4555, 0.219, 0.6987], ["Ba", 0.0386, 0.0065, 0.8468], ["La", 0.1901, 0.9722, 0.7626], ["La", 0.7977, 0.9907, 0.9313], ["O", 0.3264, 0.8529, 0.7715], ["La", 0.4014, 0.2544, 0.8107], ["O", 0.4033, 0.774, 0.6523], ["O", 0.5289, 0.8557, 0.8269], ["Ba", 0.8421, 0.243, 0.8755], ["O", 0.3228, 0.8469, 0.8678], ["O", 0.3903, 0.2138, 0.9658], ["O", 0.9922, 0.6737, 0.5824], ["Ba", 0.5174, 0.6333, 0.8074], ["O", 0.8265, 0.3005, 0.5835], ["O", 0.3837, 0.3877, 0.9162], ["O", 0.4028, 0.2017, 0.7642], ["O", 0.7194, 0.0139, 0.7608], ["Ba", 0.1475, 0.5434, 0.6227], ["O", 0.4869, 0.492, 0.5975], ["La", 0.209, 0.1654, 0.9351], ["O", 0.0554, 0.1185, 0.6468], ["La", 0.5232, 0.7053, 0.6219], ["Ba", 0.5992, 0.2269, 0.94], ["O", 0.5436, 0.4388, 0.7181], ["O", 0.9486, 0.3254, 0.6449], ["O", 0.254, 0.2402, 0.6962], ["O", 0.6894, 0.7548, 0.6552], ["Ba", 0.3719, 0.9607, 0.6266], ["Ba", 0.7078, 0.5521, 0.8751], ["O", 0.1328, 0.6434, 0.8147], ["La", 0.4329, 0.1185, 0.8754], ["O", 0.5052, 0.5946, 0.8573], ["Ba", 0.073, 0.3802, 0.8174], ["Ba", 0.6676, 0.9648, 0.6754], ["La", 0.8728, 0.2237, 0.7371], ["Ba", 0.8246, 0.8696, 0.7461], ["O", 0.3475, 0.7266, 0.5926], ["O", 0.8343, 0.2032, 0.9606], ["O", 0.1284, 0.8251, 0.6539], ["La", 0.5215, 0.8128, 0.8729], ["O", 0.1358, 0.3274, 0.5951], ["O", 0.1397, 0.8037, 0.9631], ["O", 0.3707, 0.1552, 0.5944], ["O", 0.7057, 0.8561, 0.5948], ["La", 0.0845, 0.3003, 0.6788], ["Ba", 0.6694, 0.4031, 0.7556], ["Ba", 0.7058, 0.106, 0.8086], ["O", 0.9031, 0.1331, 0.8363], ["O", 0.0565, 0.0672, 0.7482], ["Ba", 0.0628, 0.4146, 0.9332], ["O", 0.969, 0.7334, 0.7632], ["O", 0.3104, 0.6497, 0.9629], ["La", 0.9072, 0.1331, 0.616], ["O", 0.6541, 0.1913, 0.7212], ["O", 0.4867, 0.7911, 0.7137], ["Ba", 0.1148, 0.6051, 0.7596], ["O", 0.0135, 0.1723, 0.9126], ["Ba", 0.9274, 0.8096, 0.6258], ["O", 0.6512, 0.8013, 0.963], ["O", 0.0946, 0.4211, 0.7199], ["Ba", 0.0796, 0.9889, 0.6893]]}, "definitions": "The barrier for holes is the channel's valence edge less the insulator's, and that for electrons is the insulator's conduction edge less the channel's. By our own rule, the glass's valence edge passes over one filled level for every 20 anions, which in oxides usually puts it 0.2 to 0.7 eV under the highest, and with nitrogen can put it further. Its conduction edge passes over up to as many empty levels that are spread over fewer than ten atoms.", "run_times": ["r²SCAN and HSE06 on the channel's crystal (4 atoms): 11 s on 16 vCPUs (Intel Xeon).", "melt, quench and vibrations of the glass with PET-MAD, 6 runs (90 atoms): 2,168 to 2,321 s each on 4 vCPUs (AMD EPYC).", "r²SCAN relaxation of the glass in the DFT code, 6 runs (90 atoms): 273 to 904 s each on 16 vCPUs (AMD EPYC, Intel Xeon).", "levels of the glass in the DFT code, once with HSE06 and twice with dielectric-dependent PBE0, 6 runs (90 atoms): 292 to 607 s each on 16 vCPUs (AMD EPYC, Intel Xeon).", "melt and quench of the insulator on the channel with PET-MAD, 10 runs (267 atoms): 807 to 1,455 s each on 16 vCPUs (AMD EPYC).", "r²SCAN relaxation of the stack in the DFT code, 10 runs (357 atoms): 957 to 1,558 s each on 16 vCPUs (Intel Xeon)."]}